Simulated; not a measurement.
{"formula": "SmZnTl", "space_group": "P6_3/mmc", "property": "optical response and colour of a metal", "method": {"name": "r²SCAN", "program": "our DFT code", "known_error": "In our tests on 21 metals, its reflectance near 633 nm missed the measured one by 4 percentage points in the median, but by 19 to 28 in copper, TiN and AuAl₂, and in an earlier test by 38 in VN."}, "notes": ["The spectrum is that of independent particles, without local fields or spin–orbit coupling. The free electrons' damping isn't calculated, but taken as 0.1 eV. The transitions between bands are smeared by 0.1 eV, and their lifetimes, which would smooth peaks and dips, are left out.", "A reflectance is a flat surface's at normal incidence, and the colour is that of its mirror reflection in daylight. They and ε are means over polarisations. The film is free-standing and has that mean ε, and the sunlight is AM1.5G. The sphere is far smaller than the wavelength, and a value for a range is a mean over photon energy. The dip is the lowest clear local minimum from 390 to 750 nm, and its place is only rough.", "The 4f electrons of Sm are held in the core, so every transition from or to them is missing.", "The lowest plasmon is taken as the first energy at which ε₁ rises through zero with an ε₂ under 2, or under 5 if that zero is sharp. The strongest peak of energy loss can lie far higher. Over 8 eV ε₁ often grazes zero, so the plasmon can be many eV wide, and another zero could have counted. Its energy hasn't been tested against measurement.", "The remaining notes are on the crystal's structure and ground state.", "A real form can lie above another if it is made at high pressure or temperature. DFT can also misrank two forms, as r²SCAN puts rutile above anatase, and hcp Co above bcc.", "Sm is calculated as trivalent, with its 4f electrons held in the core, so their moment and levels are left out. Its PAW file is pslibrary's, regenerated with an added f projector that was set by agreement with VASP.", "The ground state's values with spin–orbit coupling are our DFT code's without it, plus the changes that VASP finds in r²SCAN, since our DFT code can't add it with our PAW files that hold 4f electrons in the core."], "structure": {"cell": {"a": 4.667, "c": 7.591}, "sites": [["Sm", "2a", 0, 0, 0], ["Zn", "2c", "1/3", "2/3", 0.25], ["Tl", "2d", "1/3", "2/3", 0.75]], "relaxed_in": "r²SCAN", "starting_structure": "a calculated one from the Materials Project"}, "values": {"unscreened_plasma_energy_of_free_electrons_eV": 3.34, "least_unscreened_plasma_energy_over_polarisations_eV": 2.17, "polarisation_of_plasmon_and_onset": "across c", "lowest_plasmon_eV": 11.77, "interband_onset_eV": null, "reflectance_percent": {"450 nm": 47, "550 nm": 46, "633 nm": 51, "650 nm": 52}, "permittivity_at_633_nm": {"ε1": -0.83, "ε2": 16}, "dip_in_reflectance": {"wavelength_nm": 510, "reflectance_percent": 44}, "interband_ε2": {"0.5 eV": 87, "0.75 eV": 37, "1 eV": 21, "1.25 eV": 26, "1.5 eV": 25, "2 eV": 15, "3 eV": 14, "5 eV": 8.4}, "plasmonic_quality_−ε1/ε2_at_633_nm": 0.05, "colour_CIELAB": {"L*": 74, "a*": 4, "b*": 1, "C*": 4}, "sunlight_absorbed_by_an_opaque_piece_percent": 45, "daylight_through_a_10_nm_film_percent": 31, "width_of_hyperbolic_range_eV": 0.0, "absorption_of_a_small_sphere_in_water_um2_per_um3": {"400 to 700 nm": 16, "700 to 1350 nm": 5.6}, "mean_interband_ε2_from_800_to_2500_nm": 36}, "ground_state": {"method": "r²SCAN", "program": "our DFT code", "energy_above_hull_meV_per_atom": 48, "magnetic_order_without_4f_moments": "none"}, "notes_on_the_results": {"notes": ["The free electrons' plasma energy is 3.34 eV (3.8 across c and 2.2 along c). The plasmon is given for light polarised across c, where the crystal conducts best. That polarisation's ε₁ first rises through zero at 0.89 eV, but with an ε₂ of 13 that is too damped to count as a plasmon. The lowest zero that is sharp, or has little loss, is the plasmon at 11.77 eV. By axis, the lowest plasmons are: none under 8 eV (a zero at 0.89 eV is too damped) across c and 7.39 eV (a zero at 0.18 eV is too damped) along c.", "Up to 8 eV, the mean ε₂ of the transitions between bands has local peaks of 91 at 0.5 eV and 2.2 at 7.6 eV. For light polarised across c, the ε₂ of the transitions between bands is already over 1 at 0.3 eV, the lowest energy that is looked at, so no onset is given. A clear window, in which it stays under 1 just above the plasmon, is looked for only where the plasmon lies under 5 eV.", "At 633 nm, by axis, ε is −1.5 + 17i across c and 0.54 + 14i along c. Depending on the polarisation, it reflects 53% across c and 47% along c, a contrast of 6 points.", "The absorption of a small sphere of it in water has no strong, clear peak between 0.5 and 5 eV, but rises to 53 μm² per μm³ by 5 eV. The sphere's plasmon needs ε₁ near −3.5 and a small ε₂.", "From 2.74 eV to 3.86 eV, ε₁ is negative for one polarisation and positive for another, and that is the widest of several such stretches. But to count as hyperbolic it has to be larger in size than ε₂ in both, and no such range is 0.05 eV wide. Within that stretch it comes nearest at 3.56 eV, where ε is 2.9 + 16i across c and −2.6 + 14i along c.", "The remaining notes are on the crystal's structure and ground state.", "The crystal lies 48 meV per atom above another structure of this formula, one from OQMD in space group P6_3mc."]}, "run_times": {"this_property": ["Our DFT code, r²SCAN single point with independent-particle optics (6 atoms, 486 k-points, 51 empty bands): 9.1 min on 4 vCPUs (AMD EPYC)."]}}